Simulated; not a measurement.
{"formula": "La2Ga6Sn", "space_group": "P-3m1", "property": "electric field gradients and quadrupole couplings", "method": {"name": "r²SCAN", "program": "dft", "known_error": "In our tests on 74 crystals, 83 quadrupole couplings of various elements lay typically 10% from the measured ones, and within 25% four times in five, though small ones can be far off."}, "notes": ["The gradients are for atoms at rest. Vzz is the tensor's principal value of largest size. A coupling is the size of eQVzz/h, for the isotope's tabulated quadrupole moment Q (Stone, IAEA, INDC(NDS)-0833, 2021).", "Spin–orbit coupling is left out, which can move the gradients at and beside Sn. In our tests it moved some heavy elements' by next to nothing, and Bi's in Bi₂Se₃ by over half.", "The remaining notes are on the crystal's structure and ground state.", "r²SCAN puts grey tin, the reference for Sn, about 0.1 eV per atom too far below white tin, the metal (against the real difference in Mehl et al., arXiv:2010.07168). So a metal's formation energy can be about 0.1 eV too high for each Sn atom, as our fit to measured intermetallics also finds, with a wide scatter. That changes its energy above the hull only where elemental Sn is a competing phase."], "caution": "Some of these results are doubtful; see the notes after them.", "values": {"sites": {"La": {"Vzz_1e21_V_per_m2": -1.65, "asymmetry": 0.0, "isotope": "139La", "quadrupole_coupling_size_MHz": 8.21, "highest_NQR_line_MHz": 1.76}, "Ga": {"Vzz_1e21_V_per_m2": 5.18, "asymmetry": 0.68, "Vzz_axis": "at 75° to its shortest bond (to Ga)", "isotope": "69Ga", "quadrupole_coupling_size_MHz": 21.4, "highest_NQR_line_MHz": 11.5}, "Sn": {"Vzz_1e21_V_per_m2": -0.73, "asymmetry": 0.0}}}, "structure": {"cell": {"a": 6.21, "c": 5.819}, "sites": [["La", "2d", "1/3", "2/3", 0.1445], ["Ga", "6i", 0.1859, 0.8141, 0.6507], ["Sn", "1a", 0, 0, 0]], "relaxed_in": "r²SCAN", "starting_structure": "a calculated one from the Alexandria database"}, "ground_state": {"method": "r²SCAN", "program": "dft", "energy_above_hull_meV_per_atom": 80, "magnetic_order": "none"}, "notes_on_the_results": {"notes": ["By Löwdin's projections, Ga's p orbital along the axis of Vzz holds 0.61 electrons, and the two across it 0.74 each on average. These counts move charge from anions to cations, so they compare only between sites with like neighbours, and to about 0.03 electron. In our tests an imbalance of under 0.2 electron followed the gradient poorly.", "At La and Sn, a coarser mesh of k-points may change the gradient by up to a quarter, or by 0.04 × 10²¹ V/m² where it is small."]}, "run_times": {"this_property": ["r²SCAN single point with electric field gradients, 2 runs (9 atoms): 14 s (1,100 k-points) and 23 s (2,366 k-points) on 16 vCPUs (AMD EPYC).", "r²SCAN single point (9 atoms, 576 k-points): 25 s on 4 vCPUs (AMD EPYC).", "Together these used 12 vCPU-minutes."]}}